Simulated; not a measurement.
{"formula": "ScVP", "space_group": "Pnma", "property": "Bader charges", "method": {"name": "r²SCAN, with Bader's analysis of the density", "program": "our DFT code", "known_error": "In our tests on over 100 crystals, our DFT code's and VASP's mean charges of an element differed by 0.01 e in the median, and by about 0.3 e at most, in perchlorates, where our DFT code's match a calculation with all the electrons."}, "notes": ["A Bader charge is not an oxidation state: in a salt it's usually smaller, and in an alloy it also counts how the atoms share the space.", "Our own script averages the atoms' charges, and gives any maximum of the density on a bond between two like atoms of a non-metal or metalloid to those atoms.", "Electrons between the atoms, as in an electride, count as an atom's unless the density has a maximum there."], "caution": "The crystal's structure or ground state is in some doubt; see the notes after the results.", "values": {"mean_charges_e": {"Sc": 1.47, "V": 0.48, "P": -1.95}, "mean_basin_volumes_Å3": {"Sc": 10.7, "V": 13.2, "P": 21.6}}, "structure": {"cell": {"a": 6.616, "b": 3.512, "c": 7.844}, "sites": [["Sc", "4c", 0.0443, 0.25, 0.1647], ["V", "4c", 0.1233, 0.25, 0.5525], ["P", "4c", 0.2594, 0.25, 0.8607]], "relaxed_in": "r²SCAN", "starting_structure": "a calculated one from the Open Quantum Materials Database"}, "ground_state": {"method": "r²SCAN", "program": "our DFT code", "energy_above_hull_meV_per_atom": 8, "magnetic_order": "antiferromagnetic", "kind_of_order_is_decided_in_this_method": false}, "notes_on_the_results": {"notes": ["The remaining notes are on the crystal's structure and ground state.", "The crystal lies 8 meV per atom above another structure of this formula, one from Alexandria in space group P4/nmm.", "The magnetic order is undecided, since the lowest states are too close to rank with confidence. Only some starts reach its moments, and DFT often gives such a metal moments that the real one lacks, so this one's may not be real."]}, "run_times": {"this_property": ["Our DFT code, r²SCAN single point with Bader charges (12 atoms, 480 k-points, spin-polarised): 78 s on 16 vCPUs (AMD EPYC)."]}}